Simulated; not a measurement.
{"material": "Fd-3m LaMg₂(111) on Fm-3m Rh(111)", "family": "joints between two conductors", "design": {"substrate": "Rh", "film": "LaMg2", "fit": 1}, "method": "One abrupt interface between two stoichiometric slabs in vacuum, at 0 K, with the film strained to the substrate. Indices are on the axes of each space group's standard setting. Each crystal was relaxed beforehand in r²SCAN+rVV10 in VASP. The learned potential PET-MAD ranked its faces and endings, and with D3 chose the arrangement, and but for magnetic metals and some other magnets set the film's thinning and inner displacements and each slab's far face, which DFT holds as they are. r²SCAN+rVV10 in our DFT code (PAW, 480 eV, dipole correction) relaxed up to 6 Å on each side of the interface, and the same atoms of each slab alone, for up to three pairs of endings. The values are those of the pair with the highest work of separation less the cost of its two cuts, which is the potential's less what the bare slabs gain in DFT.", "check_against_measurements": {"summary": "The works were compared with published values for 30 pairs. The 6 pairs of solid elements, whose values rest on estimated surface energies, were 0.27 J/m² off (root mean square), but the 24 of a metal on a carbide, nitride or boride, mostly measured as liquid drops and then raised by 28% (the median by which the solid metals' calculated surface energies exceed their liquids' measured surface tensions), were 1.3 J/m² too high on average, and their differences hardly beat predicting none (1.15 against 1.26 J/m²). The work functions of 41 faces, nearly all of elements, were 0.31 eV off, and 0.11 eV too low on average. Works between other compounds, and the distance, are unchecked. About a fifth of the library was added after this comparison: most of its magnets, ordered alloys and semimetals, every crystal of over 24 atoms, and those with Pr, Nd or a noble gas.", "properties": {"work of separation": {"bar": "missed, with an error in a change of 1.18 J/m², against a bar of 0.45 and 1.44 for predicting no change", "least_change_taken_as_resolved": "1.45 J/m²"}, "contact potential": {"bar": "missed, with an error in a change of 0.41 eV, against a bar of 0.30 and 0.82 for predicting no change", "least_change_taken_as_resolved": "0.45 eV"}}}, "warnings": ["Nothing tests how far the two crystals would react in time, or whether this interface could be grown. Other faces, endings or oxygen contents can give very different values."], "substrate": {"formula": "Rh", "space_group": "Fm-3m", "lattice_lengths_A": [3.795, 3.795, 3.795], "face": "(111)", "cells_in_the_ending": 1, "outer_planes_before_relaxing": "Rh, Rh at 2.2 Å", "bare_work_function_eV": 5.22}, "film": {"formula": "LaMg2", "space_group": "Fd-3m", "lattice_lengths_A": [8.759, 8.759, 8.759], "face": "(111)", "cells_in_the_ending": 1, "outer_planes_before_relaxing": "La, Mg at 0.6 Å, La at 1.3 Å", "on_the_relaxed_bare_face": "each element's outermost atom lies at a depth of 0.0 Å for La and 0.4 Å for Mg", "note": "The lattice lengths are the unstrained crystal's, and the bare levels the strained film's.", "bare_work_function_eV": 3.12}, "fit": "3 cells of LaMg₂(111) on 16 of Rh(111), with [11-2] along [10-1], in 99.8 Å² and 150 atoms; the film is strained by +0.1% and +0.1% in the plane and +0.1% along its normal", "values": {"work_of_separation_J_per_m2": 3.94, "shortest_distance_across_A": 2.37, "contact_potential_eV": -2.11}, "standard_errors": {}, "definitions": {"work_of_separation_J_per_m2": "The energy to part the interface into two relaxed slabs, with the film still strained.", "shortest_distance_across_A": "The shortest distance between an atom of the substrate and one of the film.", "contact_potential_eV": "The film's work function less the substrate's, on the bare faces that join."}, "search": ["the learned potential PET-MAD, with D3's dispersion, relaxed 32 placings of 2 pairs of endings, and has a work of separation of 3.95 J/m² for this one", "LaMg₂ ends, before relaxing and in one cell of its face, in La, Mg at 0.6 Å, La at 1.3 Å"], "other_endings": ["in the same DFT with LaMg₂ ending in Mg₃, La at 1.9 Å, Mg at 2.5 Å, which ranks 0.53 J/m² behind: contact potential −1.37 eV and work of separation 3.41 J/m², with a bare work function of 3.85 eV for LaMg₂ and Mg–Rh nearest across (its joined cell's furthest atom, of La, moved 1.16 Å)"], "bonding": "shortest distance across 2.37 Å (La–Rh, the film's atom first); contacts within 1.17 times their covalent radii and 0.7 Å of both atoms' shortest: La–Rh 13.0 per nm² at 2.37–2.98 Å, Mg–Rh 12.0 per nm² at 2.56–3.24 Å", "structure": {"cell_A": [[10.732, 0.0, 0.0], [-5.366, 9.295, 0.0], [0.0, 0.0, 40.32]], "symbols": "Rh Rh Rh Rh Rh Rh Rh Rh Rh Rh Rh Rh Rh Rh Rh Rh Rh Rh Rh Rh Rh Rh Rh Rh Rh Rh Rh Rh Rh Rh Rh Rh Rh Rh Rh Rh Rh Rh Rh Rh Rh Rh Rh Rh Rh Rh Rh Rh Rh Rh Rh Rh Rh Rh Rh Rh Rh Rh Rh Rh Rh Rh Rh Rh Rh Rh Rh Rh Rh Rh Rh Rh Rh Rh Rh Rh Rh Rh Rh Rh Rh Rh Rh Rh Rh Rh Rh Rh Rh Rh Rh Rh Rh Rh Rh Rh Mg Mg Mg La Mg La Mg Mg Mg La Mg La Mg Mg Mg La Mg La Mg Mg Mg La Mg La Mg Mg Mg La Mg La Mg Mg Mg La Mg La Mg Mg Mg La Mg La Mg Mg Mg La Mg La Mg Mg Mg La Mg La", "substrate_atoms": 96, "positions_from_the_learned_potential_A": [[1.34, 0.77, 7.3], [0.0, 1.55, 9.44], [0.01, 0.0, 11.6], [1.33, 0.77, 13.78], [-0.01, 1.56, 15.99], [0.07, 0.06, 18.22], [0.0, 3.1, 7.3], [-1.34, 3.87, 9.44], [-1.34, 2.33, 11.6], [-0.01, 3.11, 13.81], [-1.34, 3.87, 16.03], [-1.35, 2.34, 18.38], [-1.34, 5.42, 7.3], [-2.68, 6.19, 9.44], [-2.68, 4.65, 11.6], [-1.34, 5.43, 13.83], [-2.68, 6.22, 16.02], [7.98, 4.63, 18.2], [-2.68, 7.74, 7.3], [-4.02, 8.52, 9.44], [-4.02, 6.98, 11.6], [-2.68, 7.74, 13.81], [-4.03, 8.51, 15.99], [-4.0, 6.99, 18.4], [4.03, 0.77, 7.3], [2.68, 1.55, 9.44], [2.69, 0.0, 11.6], [4.03, 0.77, 13.77], [2.65, 1.53, 15.86], [2.71, 0.02, 18.16], [2.69, 3.1, 7.3], [1.34, 3.87, 9.44], [1.35, 2.33, 11.6], [2.68, 3.11, 13.77], [1.35, 3.87, 15.94], [1.41, 2.33, 18.13], [1.34, 5.42, 7.3], [0.0, 6.19, 9.44], [0.01, 4.65, 11.6], [1.34, 5.43, 13.81], [0.02, 6.2, 16.02], [0.07, 4.6, 18.2], [0.0, 7.74, 7.3], [-1.34, 8.52, 9.44], [-1.34, 6.98, 11.6], [0.01, 7.74, 13.81], [-1.33, 8.53, 15.94], [-1.32, 7.05, 18.2], [6.71, 0.77, 7.3], [5.37, 1.55, 9.44], [5.37, 0.0, 11.6], [6.74, 0.77, 13.78], [5.41, 1.53, 15.86], [5.35, 0.05, 18.13], [5.37, 3.1, 7.3], [4.03, 3.87, 9.44], [4.03, 2.33, 11.6], [5.38, 3.11, 13.77], [4.03, 3.92, 15.86], [4.03, 2.33, 17.87], [4.03, 5.42, 7.3], [2.68, 6.19, 9.44], [2.69, 4.65, 11.6], [4.03, 5.45, 13.78], [2.68, 6.22, 15.98], [2.7, 4.63, 18.15], [2.69, 7.74, 7.3], [1.34, 8.52, 9.44], [1.35, 6.98, 11.6], [2.69, 7.75, 13.81], [1.35, 8.51, 15.99], [1.36, 6.96, 18.39], [9.39, 0.77, 7.3], [8.05, 1.55, 9.44], [8.06, 0.0, 11.6], [9.4, 0.78, 13.81], [8.08, 1.55, 15.99], [7.98, 0.03, 18.21], [8.05, 3.1, 7.3], [6.71, 3.87, 9.44], [6.71, 2.33, 11.6], [8.07, 3.1, 13.8], [6.71, 3.88, 15.94], [6.69, 2.33, 18.16], [6.71, 5.42, 7.3], [5.37, 6.19, 9.44], [5.37, 4.65, 11.6], [6.72, 5.44, 13.81], [5.38, 6.21, 15.98], [5.35, 4.6, 18.12], [5.37, 7.74, 7.3], [4.03, 8.52, 9.44], [4.03, 6.98, 11.6], [5.37, 7.75, 13.81], [4.03, 8.53, 16.03], [4.05, 6.89, 18.2], [1.36, 0.75, 33.02], [-1.33, 8.5, 33.02], [1.37, 3.86, 33.02], [4.04, 2.3, 31.23], [-3.11, 8.5, 30.57], [0.46, 2.31, 30.02], [-2.21, 6.95, 28.1], [-4.9, 8.5, 28.1], [3.15, 0.76, 28.1], [0.47, 2.31, 26.2], [4.05, 2.31, 25.57], [-3.12, 8.5, 24.93], [-0.42, 3.81, 23.13], [2.2, 2.3, 23.11], [-0.42, 0.8, 23.13], [-3.1, 8.54, 20.63], [0.36, 2.3, 20.44], [4.04, 2.32, 20.28], [6.72, 3.84, 33.02], [9.4, 2.31, 33.02], [-4.0, 6.96, 33.02], [-1.33, 5.4, 31.23], [7.62, 2.31, 30.57], [5.83, 5.41, 30.02], [8.52, 0.76, 28.1], [5.83, 2.31, 28.1], [-2.21, 3.86, 28.1], [5.83, 5.4, 26.2], [-1.32, 5.4, 25.57], [7.62, 2.3, 24.93], [4.96, 6.92, 23.13], [7.58, 5.41, 23.13], [4.96, 3.9, 23.11], [7.59, 2.3, 20.64], [5.88, 5.49, 20.45], [-1.33, 5.41, 20.26], [1.36, 6.94, 33.02], [4.03, 5.41, 33.02], [6.73, 0.76, 33.02], [4.04, 8.5, 31.23], [2.26, 5.4, 30.57], [0.46, 8.51, 30.02], [3.15, 3.86, 28.1], [0.47, 5.4, 28.1], [3.15, 6.95, 28.1], [0.47, 8.5, 26.2], [4.05, 8.5, 25.57], [2.25, 5.41, 24.92], [4.96, 0.71, 23.11], [2.21, 8.49, 23.13], [-0.4, 6.99, 23.13], [2.27, 5.39, 20.63], [0.51, 8.43, 20.45], [4.04, 8.5, 20.26]], "relaxed_positions_A": [[1.34, 0.77, 7.3], [0.0, 1.55, 9.44], [0.01, 0.0, 11.6], [1.33, 0.77, 13.78], [-0.0, 1.55, 15.98], [0.07, 0.05, 18.19], [0.0, 3.1, 7.3], [-1.34, 3.87, 9.44], [-1.34, 2.33, 11.6], [-0.0, 3.11, 13.81], [-1.34, 3.87, 16.02], [-1.33, 2.33, 18.36], [-1.34, 5.42, 7.3], [-2.68, 6.19, 9.44], [-2.68, 4.65, 11.6], [-1.34, 5.42, 13.83], [-2.67, 6.21, 16.01], [7.99, 4.62, 18.24], [-2.68, 7.74, 7.3], [-4.02, 8.52, 9.44], [-4.02, 6.98, 11.6], [-2.68, 7.74, 13.8], [-4.02, 8.51, 15.97], [-4.03, 6.97, 18.3], [4.03, 0.77, 7.3], [2.68, 1.55, 9.44], [2.69, 0.0, 11.6], [4.03, 0.77, 13.77], [2.67, 1.54, 15.88], [2.71, 0.02, 18.19], [2.69, 3.1, 7.3], [1.34, 3.87, 9.44], [1.35, 2.33, 11.6], [2.68, 3.11, 13.77], [1.36, 3.87, 15.96], [1.39, 2.32, 18.13], [1.34, 5.42, 7.3], [0.0, 6.19, 9.44], [0.01, 4.65, 11.6], [1.34, 5.43, 13.8], [0.02, 6.19, 16.02], [0.07, 4.61, 18.23], [0.0, 7.74, 7.3], [-1.34, 8.52, 9.44], [-1.34, 6.98, 11.6], [0.0, 7.74, 13.81], [-1.33, 8.52, 15.96], [-1.34, 7.04, 18.23], [6.71, 0.77, 7.3], [5.37, 1.55, 9.44], [5.37, 0.0, 11.6], [6.73, 0.77, 13.78], [5.4, 1.53, 15.88], [5.35, 0.04, 18.12], [5.37, 3.1, 7.3], [4.03, 3.87, 9.44], [4.03, 2.33, 11.6], [5.38, 3.11, 13.77], [4.04, 3.9, 15.88], [4.03, 2.32, 17.93], [4.03, 5.42, 7.3], [2.68, 6.19, 9.44], [2.69, 4.65, 11.6], [4.03, 5.44, 13.78], [2.69, 6.22, 15.98], [2.69, 4.63, 18.18], [2.69, 7.74, 7.3], [1.34, 8.52, 9.44], [1.35, 6.98, 11.6], [2.68, 7.75, 13.8], [1.35, 8.51, 15.98], [1.34, 6.98, 18.35], [9.39, 0.77, 7.3], [8.05, 1.55, 9.44], [8.06, 0.0, 11.6], [9.4, 0.78, 13.8], [8.08, 1.55, 15.98], [7.98, 0.04, 18.19], [8.05, 3.1, 7.3], [6.71, 3.87, 9.44], [6.71, 2.33, 11.6], [8.06, 3.11, 13.81], [6.72, 3.87, 15.96], [6.69, 2.34, 18.18], [6.71, 5.42, 7.3], [5.37, 6.19, 9.44], [5.37, 4.65, 11.6], [6.72, 5.43, 13.8], [5.38, 6.2, 15.97], [5.35, 4.61, 18.12], [5.37, 7.74, 7.3], [4.03, 8.52, 9.44], [4.03, 6.98, 11.6], [5.37, 7.75, 13.8], [4.03, 8.52, 16.0], [4.04, 6.9, 18.2], [1.33, 0.74, 33.15], [-1.36, 8.49, 33.15], [1.34, 3.85, 33.15], [4.01, 2.29, 31.36], [-3.14, 8.49, 30.7], [0.44, 2.3, 30.15], [-2.24, 6.94, 28.23], [-4.92, 8.49, 28.23], [3.13, 0.75, 28.23], [0.44, 2.3, 26.33], [4.02, 2.3, 25.7], [-3.12, 8.53, 24.97], [-0.43, 3.83, 23.2], [2.2, 2.31, 23.16], [-0.44, 0.8, 23.2], [-3.11, 8.56, 20.64], [0.35, 2.34, 20.47], [4.04, 2.35, 20.3], [6.7, 3.83, 33.15], [9.37, 2.3, 33.15], [-4.03, 6.95, 33.15], [-1.35, 5.39, 31.36], [7.6, 2.3, 30.7], [5.8, 5.4, 30.15], [8.49, 0.75, 28.23], [5.81, 2.3, 28.23], [-2.24, 3.84, 28.23], [5.81, 5.39, 26.33], [-1.35, 5.39, 25.7], [7.59, 2.31, 24.97], [4.95, 6.94, 23.19], [7.57, 5.42, 23.2], [4.95, 3.9, 23.18], [7.59, 2.31, 20.64], [5.9, 5.52, 20.45], [-1.32, 5.43, 20.31], [1.33, 6.93, 33.15], [4.01, 5.39, 33.15], [6.71, 0.75, 33.15], [4.01, 8.49, 31.36], [2.23, 5.39, 30.7], [0.44, 8.49, 30.15], [3.13, 3.84, 28.23], [0.44, 5.39, 28.23], [3.13, 6.94, 28.23], [0.44, 8.49, 26.33], [4.02, 8.49, 25.7], [2.26, 5.4, 24.98], [4.95, 0.73, 23.16], [2.21, 8.5, 23.19], [-0.42, 6.98, 23.21], [2.27, 5.4, 20.65], [0.5, 8.43, 20.46], [4.03, 8.53, 20.25]], "largest_force_eV_per_A": 0.063}, "run_times": ["structure search with the learned potential PET-MAD and D3 (150 atoms): 156 s on 16 vCPUs (Intel Xeon).", "r²SCAN+rVV10 relaxation of a slab in our DFT code, 5 runs (54 to 150 atoms): 79 to 1,309 s each on 16 vCPUs (Intel Xeon).", "r²SCAN+rVV10 single point of a slab in our DFT code, 2 runs (150 atoms): 469 to 501 s each on 60 vCPUs (Intel Xeon).", "r²SCAN+rVV10 single point of a slab in our DFT code, 3 runs (54 to 96 atoms): 70 to 168 s each on 16 vCPUs (Intel Xeon)."]}